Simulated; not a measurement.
{"formula": "ScCuP2", "space_group": "P4/nmm", "property": "electric field gradients and quadrupole couplings", "method": {"name": "r²SCAN", "program": "dft", "known_error": "In our tests on 74 crystals, 83 quadrupole couplings of various elements lay typically 10% from the measured ones, and within 25% four times in five, though small ones can be far off."}, "notes": ["The gradients are for atoms at rest. Vzz is the tensor's principal value of largest size. A coupling is the size of eQVzz/h, for the isotope's tabulated quadrupole moment Q (Stone, IAEA, INDC(NDS)-0833, 2021). A site's number counts its element's sites in the structure's order."], "caution": "Some of these results are doubtful; see the notes after them.", "values": {"sites": {"Sc": {"Vzz_1e21_V_per_m2": 1.1, "asymmetry": 0.0, "isotope": "45Sc", "quadrupole_coupling_size_MHz": 5.84, "highest_NQR_line_MHz": 1.25}, "Cu": {"Vzz_1e21_V_per_m2": 1.34, "asymmetry": 0.0, "Vzz_axis": "along c", "isotope": "63Cu", "quadrupole_coupling_size_MHz": 7.11, "highest_NQR_line_MHz": 3.55}, "P1": {"Vzz_1e21_V_per_m2": -11.8, "asymmetry": 0.0}, "P2": {"Vzz_1e21_V_per_m2": 1.69, "asymmetry": 0.0}}}, "structure": {"origin_choice": 2, "cell": {"a": 3.579, "c": 9.369}, "sites": [["Sc", "2c", 0.25, 0.25, 0.2732], ["Cu", "2a", 0.75, 0.25, 0], ["P", "2b", 0.75, 0.25, 0.5], ["P", "2c", 0.25, 0.25, 0.8332]], "relaxed_in": "r²SCAN", "starting_structure": "a calculated one from the Alexandria database"}, "ground_state": {"method": "r²SCAN", "program": "dft", "energy_above_hull_meV_per_atom": 42, "magnetic_order": "none"}, "notes_on_the_results": {"notes": ["By Löwdin's projections, Cu's d orbitals hold 9.72 electrons, and dxy + dx²−y² − (dxz + dyz)/2 − dz² is +0.03, with z along the axis of Vzz. These counts move charge from anions to cations, so they compare only between sites with like neighbours, and to about 0.03 electron. A positive imbalance makes Vzz more positive, but uneven p orbitals, which aren't counted, often outweigh it.", "At Sc, P1 and P2, a coarser mesh of k-points may change the gradient by up to a quarter, or by 0.04 × 10²¹ V/m² where it is small."]}, "run_times": {"this_property": ["r²SCAN single point with electric field gradients (8 atoms, 3,072 k-points): 18 s on 16 vCPUs (AMD EPYC).", "r²SCAN single point with electric field gradients (8 atoms, 1,568 k-points): 21 s on 4 vCPUs (AMD EPYC).", "r²SCAN single point (8 atoms, 726 k-points): 17 s on 4 vCPUs (AMD EPYC).", "Together these used 7.3 vCPU-minutes."]}}